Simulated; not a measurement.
{"formula": "DyPd2Si2", "space_group": "I4/mmm", "property": "orbital make-up of the electronic states", "method": {"name": "r²SCAN, with Löwdin's projections of the states", "program": "our DFT code", "known_error": "In our tests on 61 crystals, our DFT code and VASP agreed within 0.05 eV on a centre and 1 point on a share nine times in ten, but another choice of orbitals often changes a share by 10 to 60% of itself, and typically moves a centre by 0.1 eV, or by 0.3 for an early metal's d and 0.7 for a metal's p."}, "notes": ["Our DFT code projects the states on free atoms' orbitals, made orthogonal by Löwdin's method, and our own script averages over energy, so counts and shares are approximate.", "A shell's centre is the mean energy of the middle 80% of its filled states, over all its element's atoms, and its marks are the means around their 10% and 90% points. Its count includes its share of the bonds, so a formally empty shell has one too.", "Energies are from the Fermi level, and states are counted down to −12 eV, or −17 for Dy 5d and Si 3p. A shell may have gaps between its marks, so its centre is a mean and needn't be a level. Weight in a distant band can pull a mark far out, and the centre too.", "Densities of states are of both spins, and are converged to about 5%, except beside narrow peaks and in dips. Those at the Fermi level are averaged over about 0.1 eV, so beside a steep edge they take in its tail.", "The rest of the states lies in shells that aren't named, such as most elements' outer s, or in no orbital, as between the atoms. Most metals' empty p shells aren't projected on, so their neighbours' counts and shares take in part of that weight.", "The d shell of Dy is wide enough to take in part of the neighbours' states, so its weight in the filled states and at the Fermi level can be too high.", "The remaining notes are on the crystal's structure and ground state.", "Dy is calculated as trivalent, with its 4f electrons held in the core, so their moment and levels are left out. Its PAW file is pslibrary's, regenerated with an added f projector that was set by agreement with VASP."], "caution": "The crystal's structure or ground state is in some doubt; see the notes after the results.", "structure": {"cell": {"a": 4.129, "c": 9.902}, "sites": [["Dy", "2a", 0, 0, 0], ["Pd", "4d", 0, 0.5, 0.25], ["Si", "4e", 0, 0, 0.3831]], "relaxed_in": "r²SCAN", "starting_structure": "a calculated one from the Materials Project"}, "values": {"filled_shells": {"Dy 5d": {"electrons_per_atom": 2.1, "centre_eV": -2.7, "lower_mark_eV": -7.8, "upper_mark_eV": -0.3}, "Pd 4d": {"electrons_per_atom": 9.3, "centre_eV": -3.97, "lower_mark_eV": -5.8, "upper_mark_eV": -2.0}, "Si 3p": {"electrons_per_atom": 2.9, "centre_eV": -3.7, "lower_mark_eV": -6.7, "upper_mark_eV": -0.7}}, "states_at_the_fermi_level_per_eV_per_atom": 0.42, "mean_states_per_eV_per_atom_in_ranges_from_the_fermi_level": {"−1.5 to 0 eV": 0.52, "−0.3 to 0 eV": 0.55, "0 to 0.3 eV": 0.37, "0 to 1.5 eV": 0.3}, "shares_at_the_fermi_level_percent": {"Si 3p": 30, "Pd 4d": 29, "Dy 5d": 27, "the rest": 13}, "states_at_the_fermi_level_per_eV_per_atom_of_its_element": {"Dy 5d": 0.57, "Pd 4d": 0.31, "Si 3p": 0.31}}, "ground_state": {"method": "r²SCAN", "program": "our DFT code", "energy_above_hull_meV_per_atom": 0, "magnetic_order_without_4f_moments": "none"}, "notes_on_the_results": {"notes": ["Within 1.5 eV of the Fermi level the density of states, per eV and atom and averaged over about 0.1 eV, is highest (0.67) at −0.70 eV. It stays above half of that from −2.03 to +0.53 eV, which reaches beyond those 1.5 eV. Within 1.5 eV of the Fermi level it is lowest (0.20) at the upper end of that range.", "The remaining notes are on the crystal's structure and ground state.", "Learned potentials relaxed some other structures of this formula and put them higher, and DFT didn't calculate them, so one may still be lower."]}, "run_times": {"this_property": ["Our DFT code, r²SCAN single point with density of states (5 atoms, 9×9×9 k-mesh, 17×17×17 k-mesh for the density of states): 26 s on 4 vCPUs (AMD EPYC)."]}}